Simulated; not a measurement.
{"series": "Non-metal atoms through monolayer 1H-MoS₂ with no defect", "what_changes": "the atom", "about": "These values are gathered from the members' own records, and the series may have further members that aren't given here. A pair of members is compared in the methods that have both. The methods disagree on it if two put it in opposite orders, each by more than any stated margin, and it's otherwise too close to tell if one is within that margin. Signs are counted likewise. A percentage is null where the mean size is within the margin. Agreement between methods doesn't show that they're right.", "quantities": [{"quantity": "the barrier for one neutral atom to pass through, from where it lands on the upper face (0 where it falls into the opening; a low one can hide a deep trap, as it leaves out the energy to get away), in eV", "methods_and_checks": ["Plane-wave PAW DFT in VASP 6.6.1, on a neutral, free-standing sheet. r²SCAN+rVV10 (in TaS₂ and NbS₂, rev-vdW-DF2) relaxed the minima and paths, which the learned potential PET-MAD-S 1.6 proposed, and the other functionals are single points at its structures. Energies are static, with no zero-point terms. This kind missed its only measured barrier: r²SCAN+rVV10 gives 4.2 eV for H through flat graphene, four times the 1.0 eV that one lab infers for it (Sun et al., arXiv:1912.09220), perhaps of another process. H's binding to graphene is within 3% of a value inferred from its lifetime on graphite, and Si's bond in graphene's vacancy within 4% of its imaged length. Six of seven observed sites or moments are right. The exception is H on h-BN, which is seen on B in a thin film, and here rests unbonded. Nothing is checked for the chalcogenides, or for a barrier at a defect. The search can miss a lower path or minimum. Two random cases that were searched again, harder and from another seed, gave the same within 1 meV, which is too few to say how often. The cell's size is still untested for atoms. The other functionals are at the main one's lattice constant, so part of their spread is strain. In graphene and h-BN, RPBE gains about 0.8 eV for each Å by which the sheet's bonds lengthen in all, which can be most of a low barrier, and rev-vdW-DF2 a third of that. "], "members": [{"member": "H", "note": "In r²SCAN+rVV10 the top lies 0.2 eV over the free atom, so a landed atom leaves the sheet more easily than it passes, unless leaving has as high a barrier, which wasn't calculated.", "r²SCAN+rVV10": 0.98, "HSE06+D3(BJ)": 0.95, "rev-vdW-DF2": 0.9, "RPBE+D3(0)": 0.93}, {"member": "B", "note": "In r²SCAN+rVV10 the top lies 2.0 eV under the free atom, so the barrier and any rate are only those of moving between two bound sites, and not of getting free. The top isn't a saddle, but the lowest point nearby at which the states of 1 and 3 μB cross in r²SCAN+rVV10, so this path changes its total spin there, and no rate is given. Only those two were calculated there. Each functional's energy is the mean of the two, with the weights at which r²SCAN+rVV10's forces cancel, and the top's moments, gaps and charge are those of the state of 1 μB. ", "r²SCAN+rVV10": 0.77, "HSE06+D3(BJ)": 0.68, "rev-vdW-DF2": 0.72, "RPBE+D3(0)": 0.84}, {"member": "C", "note": "A trap lies on the path, out of which the atom has to climb about 1.0 eV in r²SCAN+rVV10, more than the barrier from above. In r²SCAN+rVV10 the top lies 1.6 eV under the free atom, so the barrier and any rate are only those of moving between two bound sites, and not of getting free.", "r²SCAN+rVV10": 0.64, "HSE06+D3(BJ)": 0.7, "rev-vdW-DF2": 0.53, "RPBE+D3(0)": 0.57}, {"member": "N", "note": "A trap lies on the path, out of which the atom has to climb about 2.9 eV in r²SCAN+rVV10, more than the barrier from above. In r²SCAN+rVV10 the top lies 0.2 eV over the free atom, so a landed atom leaves the sheet more easily than it passes, unless leaving has as high a barrier, which wasn't calculated.", "r²SCAN+rVV10": 1.35, "HSE06+D3(BJ)": 1.22, "rev-vdW-DF2": 1.17, "RPBE+D3(0)": 1.62}, {"member": "O", "r²SCAN+rVV10": 3.46, "HSE06+D3(BJ)": 3.85, "rev-vdW-DF2": 3.12, "RPBE+D3(0)": 3.63}, {"member": "F", "note": "In r²SCAN+rVV10 the top lies 1.8 eV over the free atom, so a landed atom leaves the sheet more easily than it passes, unless leaving has as high a barrier, which wasn't calculated.", "r²SCAN+rVV10": 3.13, "HSE06+D3(BJ)": 3.33, "rev-vdW-DF2": 3.13, "RPBE+D3(0)": 3.52}, {"member": "Si", "note": "In r²SCAN+rVV10 the top lies 1.0 eV over the free atom, so a landed atom leaves the sheet more easily than it passes, unless leaving has as high a barrier, which wasn't calculated. In r²SCAN+rVV10 the cell's moment is 2 μB at the upper landing and 0 at the top, so the barrier assumes that the spin changes freely on the way.", "r²SCAN+rVV10": 2.51, "HSE06+D3(BJ)": 1.95, "rev-vdW-DF2": 2.59, "RPBE+D3(0)": 2.7}, {"member": "P", "note": "In r²SCAN+rVV10 the top lies 2.4 eV over the free atom, so a landed atom leaves the sheet more easily than it passes, unless leaving has as high a barrier, which wasn't calculated.", "r²SCAN+rVV10": 3.15, "HSE06+D3(BJ)": 2.34, "rev-vdW-DF2": 3.02, "RPBE+D3(0)": 3.27}, {"member": "S", "note": "In r²SCAN+rVV10 the top lies 3.6 eV over the free atom, so a landed atom leaves the sheet more easily than it passes, unless leaving has as high a barrier, which wasn't calculated. The guest is one of the sheet's own elements, so it can fill an empty site, or change places with one of the sheet's atoms. Only its own passage was searched, and such an exchange may be far easier, so no rate is given. At the top of the path the guest has pulled one of the sheet's atoms from its place.", "r²SCAN+rVV10": 5.58, "HSE06+D3(BJ)": 5.62, "rev-vdW-DF2": 5.29, "RPBE+D3(0)": 5.35}, {"member": "Cl", "note": "In r²SCAN+rVV10 the top lies 7.1 eV over the free atom, so a landed atom leaves the sheet more easily than it passes, unless leaving has as high a barrier, which wasn't calculated.", "r²SCAN+rVV10": 7.9, "HSE06+D3(BJ)": 7.58, "rev-vdW-DF2": 7.58, "RPBE+D3(0)": 8.05}, {"member": "Se", "note": "In r²SCAN+rVV10 the top lies 5.4 eV over the free atom, so a landed atom leaves the sheet more easily than it passes, unless leaving has as high a barrier, which wasn't calculated. At the top of the path the guest has pulled one of the sheet's atoms from its place.", "r²SCAN+rVV10": 6.95, "HSE06+D3(BJ)": 6.87, "rev-vdW-DF2": 6.61, "RPBE+D3(0)": 6.68}, {"member": "Br", "note": "In r²SCAN+rVV10 the top lies 8.1 eV over the free atom, so a landed atom leaves the sheet more easily than it passes, unless leaving has as high a barrier, which wasn't calculated. ", "r²SCAN+rVV10": 8.8, "HSE06+D3(BJ)": 8.21, "rev-vdW-DF2": 8.28, "RPBE+D3(0)": 8.88}], "agreement": {"margin": 0.1, "all methods": {"on_each_member's_sign": {"agree": 12, "disagree": 0}, "on_each_pair's_order": {"agree": 61, "disagree": 0, "too_close_to_tell": 5}}, "HSE06+D3(BJ) against r²SCAN+rVV10": {"on_each_member's_sign": {"agree": 12, "disagree": 0}, "on_each_pair's_order": {"agree": 64, "disagree": 0, "too_close_to_tell": 2}, "mean_difference": -0.16, "mean_absolute_difference_as_percent_of_the_mean_size": 7.3, "mean_absolute_difference_in_changes_between_members_as_percent_of_their_mean_size": 12.2}, "rev-vdW-DF2 against r²SCAN+rVV10": {"on_each_member's_sign": {"agree": 12, "disagree": 0}, "on_each_pair's_order": {"agree": 63, "disagree": 0, "too_close_to_tell": 3}, "mean_difference": -0.19, "mean_absolute_difference_as_percent_of_the_mean_size": 5.4, "mean_absolute_difference_in_changes_between_members_as_percent_of_their_mean_size": 6.1}, "RPBE+D3(0) against r²SCAN+rVV10": {"on_each_member's_sign": {"agree": 12, "disagree": 0}, "on_each_pair's_order": {"agree": 64, "disagree": 0, "too_close_to_tell": 2}, "mean_difference": 0.0683, "mean_absolute_difference_as_percent_of_the_mean_size": 4.6, "mean_absolute_difference_in_changes_between_members_as_percent_of_their_mean_size": 6.8}}}, {"quantity": "the atom's binding energy in the deepest minimum that was found at the opening with the sheet's atoms in their places, from the free atom (positive where it binds), in eV", "methods_and_checks": ["Plane-wave PAW DFT in VASP 6.6.1, on a neutral, free-standing sheet. r²SCAN+rVV10 (in TaS₂ and NbS₂, rev-vdW-DF2) relaxed the minima and paths, which the learned potential PET-MAD-S 1.6 proposed, and the other functionals are single points at its structures. Energies are static, with no zero-point terms. This kind missed its only measured barrier: r²SCAN+rVV10 gives 4.2 eV for H through flat graphene, four times the 1.0 eV that one lab infers for it (Sun et al., arXiv:1912.09220), perhaps of another process. H's binding to graphene is within 3% of a value inferred from its lifetime on graphite, and Si's bond in graphene's vacancy within 4% of its imaged length. Six of seven observed sites or moments are right. The exception is H on h-BN, which is seen on B in a thin film, and here rests unbonded. Nothing is checked for the chalcogenides, or for a barrier at a defect. The search can miss a lower path or minimum. Two random cases that were searched again, harder and from another seed, gave the same within 1 meV, which is too few to say how often. The cell's size is still untested for atoms. The other functionals are at the main one's lattice constant, so part of their spread is strain. In graphene and h-BN, RPBE gains about 0.8 eV for each Å by which the sheet's bonds lengthen in all, which can be most of a low barrier, and rev-vdW-DF2 a third of that. "], "members": [{"member": "H", "r²SCAN+rVV10": 0.76, "HSE06+D3(BJ)": 0.77, "rev-vdW-DF2": 0.78, "RPBE+D3(0)": 0.68}, {"member": "B", "r²SCAN+rVV10": 2.79, "HSE06+D3(BJ)": 2.95, "rev-vdW-DF2": 2.68, "RPBE+D3(0)": 2.76}, {"member": "C", "note": "In r²SCAN+rVV10 a minimum with an atom of the sheet out of its place lies 1.74 eV deeper.", "r²SCAN+rVV10": 2.72, "HSE06+D3(BJ)": 3.0, "rev-vdW-DF2": 3.13, "RPBE+D3(0)": 2.63}, {"member": "N", "note": "In r²SCAN+rVV10 a minimum with an atom of the sheet out of its place lies 1.5 eV deeper.", "r²SCAN+rVV10": 1.11, "HSE06+D3(BJ)": 1.04, "rev-vdW-DF2": 1.44, "RPBE+D3(0)": 1.43}, {"member": "O", "r²SCAN+rVV10": 3.38, "HSE06+D3(BJ)": 3.2, "rev-vdW-DF2": 3.62, "RPBE+D3(0)": 3.41}, {"member": "F", "r²SCAN+rVV10": 1.38, "HSE06+D3(BJ)": 1.13, "rev-vdW-DF2": 1.73, "RPBE+D3(0)": 1.44}, {"member": "Si", "note": "In r²SCAN+rVV10 a minimum with an atom of the sheet out of its place lies 0.92 eV deeper.", "r²SCAN+rVV10": 1.53, "HSE06+D3(BJ)": 1.67, "rev-vdW-DF2": 1.55, "RPBE+D3(0)": 1.58}, {"member": "P", "note": "In r²SCAN+rVV10 a minimum with an atom of the sheet out of its place lies 1.35 eV deeper.", "r²SCAN+rVV10": 0.79, "HSE06+D3(BJ)": 0.88, "rev-vdW-DF2": 0.95, "RPBE+D3(0)": 0.87}, {"member": "S", "note": "At the top of the path the guest has pulled one of the sheet's atoms from its place.", "r²SCAN+rVV10": 2.0, "HSE06+D3(BJ)": 2.08, "rev-vdW-DF2": 2.13, "RPBE+D3(0)": 2.04}, {"member": "Cl", "r²SCAN+rVV10": 0.83, "HSE06+D3(BJ)": 0.8, "rev-vdW-DF2": 0.99, "RPBE+D3(0)": 0.86}, {"member": "Se", "note": "At the top of the path the guest has pulled one of the sheet's atoms from its place.", "r²SCAN+rVV10": 1.51, "HSE06+D3(BJ)": 1.61, "rev-vdW-DF2": 1.65, "RPBE+D3(0)": 1.52}, {"member": "Br", "r²SCAN+rVV10": 0.71, "HSE06+D3(BJ)": 0.74, "rev-vdW-DF2": 0.83, "RPBE+D3(0)": 0.72}], "agreement": {"margin": 0.1, "all methods": {"on_each_member's_sign": {"agree": 12, "disagree": 0}, "on_each_pair's_order": {"agree": 54, "disagree": 2, "too_close_to_tell": 10}}, "HSE06+D3(BJ) against r²SCAN+rVV10": {"on_each_member's_sign": {"agree": 12, "disagree": 0}, "on_each_pair's_order": {"agree": 57, "disagree": 0, "too_close_to_tell": 9}, "mean_difference": 0.03, "mean_absolute_difference_as_percent_of_the_mean_size": 7.3, "mean_absolute_difference_in_changes_between_members_as_percent_of_their_mean_size": 16.5}, "rev-vdW-DF2 against r²SCAN+rVV10": {"on_each_member's_sign": {"agree": 12, "disagree": 0}, "on_each_pair's_order": {"agree": 57, "disagree": 1, "too_close_to_tell": 8}, "mean_difference": 0.164, "mean_absolute_difference_as_percent_of_the_mean_size": 11.2, "mean_absolute_difference_in_changes_between_members_as_percent_of_their_mean_size": 16.9}, "RPBE+D3(0) against r²SCAN+rVV10": {"on_each_member's_sign": {"agree": 12, "disagree": 0}, "on_each_pair's_order": {"agree": 56, "disagree": 0, "too_close_to_tell": 10}, "mean_difference": 0.0358, "mean_absolute_difference_as_percent_of_the_mean_size": 4.3, "mean_absolute_difference_in_changes_between_members_as_percent_of_their_mean_size": 10.0}}}]}